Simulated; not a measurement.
{"formula": "AgCoF4", "space_group": "P2_1/c", "property": "magnetic ordering temperature, exchange couplings and magnons", "method": {"name": "r²SCAN+U (U = 2.3 eV on Co) fit to collinear orders' energies, with a classical Monte Carlo", "program": "The DFT code and UppASD 6.0.2", "known_error": "On oxides and fluorides with a U it was mostly too low, and came within a quarter of the measured ordering temperature for 7 of 9 in our first test but only 1 of 11 in a second, where it gave 0.1 to 2 times the measured one, and it was far too high for a ferromagnetic iodide."}, "notes": ["These values belong to the calculated collinear order, which may well not be the real one, and another order would have others.", "The couplings are from the energies of collinear orders, with the relaxed crystal held. 18 runs were made, in cells of up to 24 atoms. The k-meshes have 60 to 120 points.", "The magnons are from linear spin-wave theory without anisotropy.", "The Curie–Weiss temperature is much rougher than an ordering temperature, and can have the wrong sign where couplings compete.", "A coupling's neighbours are the number of such pairs that an atom of its first site has, on average.", "With the same couplings, quantum spins S would have mean-field and Curie–Weiss temperatures (S + 1)/S times as large as these classical ones.", "With a U the couplings and magnons may still be too strong. Classical spins order too low, which can hide that in the temperature.", "The remaining notes are on the crystal's structure and ground state.", "In our tests on five chlorides and bromides, the gap in r²SCAN with a U was up to 1.5 eV too narrow. We have tested no fluoride, whose gap may be several eV too narrow.", "r²SCAN+U can choose the wrong magnetic order, or give one to a crystal that really has none."], "values": {"neel_temperature_K": 123, "mean_field_temperature_K": 200, "curie_weiss_temperature_K": -200, "model_keeps_the_order": true, "magnon_bandwidth_meV": 26, "fastest_magnon_speed_km_per_s": 10, "slowest_magnon_speed_km_per_s": 4.9, "mean_spins_with_what_they_induce_μB": {"Co": 4.0}, "chief_couplings": [{"pair": "Co–Co", "distance_Å": 3.69, "neighbours": 4, "spins": "opposed", "J_meV": -12.2}, {"pair": "Co–Co", "distance_Å": 6.41, "neighbours": 4, "spins": "opposed", "J_meV": -0.7}]}, "structure": {"cell": {"a": 5.602, "b": 5.095, "c": 5.339, "beta": 97.43}, "sites": [["Ag", "2a", 0, 0, 0], ["Co", "2d", 0.5, 0, 0.5], ["F", "4e", 0.1949, 0.1309, 0.4098], ["F", "4e", 0.3909, 0.6904, 0.2875]], "relaxed_in": "r²SCAN+U (U = 2.3 eV on Co)", "starting_structure": "a guess, made by putting other elements into another crystal's structure, and relaxing or resizing it with learned potentials"}, "ground_state": {"method": "r²SCAN+U", "program": "dft", "energy_above_hull_meV_per_atom": 0, "magnetic_order": "antiferromagnetic"}, "notes_on_the_results": {"notes": ["They are fitted to E = −Σ J e·e over pairs of unit vectors, so a positive J favours parallel spins. There are 7 couplings, out to 7.4 Å, which take in those of longer bonds. Of the couplings, 5 are too small to tell from none, and taken as none. The fit has no separate term for 2 bonds within that reach, the shortest at 6.99 Å, so their couplings are either missing or taken in by others. The fit misses the energies by 0.49 meV per spin, where those energies span 52 meV per spin.", "All of one atom's couplings add up to: Co +51.7 meV. In such a sum each counts as positive where it favours this order. In the model, parallel spins lie 52 meV per spin above this order, with the structure held.", "In the model this order is stable against every small turn, so no spiral, canting or other order lies lower.", "The remaining notes are on the crystal's structure and ground state.", "The crystal's relaxation began in space group P-1 with 12 atoms in the primitive cell, and ended within 0.03 Å of the higher symmetry of space group P2_1/c."]}, "run_times": {"this_property": ["r²SCAN+U single point, 18 runs (spin-polarised): from 12 s (12 atoms, 120 k-points) to 50 s (24 atoms, 60 k-points) on 16 vCPUs (Intel Xeon), summing to 9.2 min.", "UppASD, classical Heisenberg Monte Carlo temperature scan with the model's ground state and spin waves (2 spins and 8 couplings per cell, supercells of some thousands of spins): 16 s on 16 vCPUs (Intel Xeon).", "Together these used 2.5 vCPU-hours."]}}